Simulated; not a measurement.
{"formula": "GdFeTeO6", "space_group": "P-31c", "property": "orbital make-up of the electronic states", "method": {"name": "r²SCAN+U (U = 2.5 eV on Fe), with Löwdin's projections of the states", "program": "our DFT code", "known_error": "In our tests on eleven compounds of Cr to Ni, VASP's U, which acts on other orbitals than our DFT code's, gave the d states 1 to 9 points more of the valence edge, in one made the lowest empty state another band's, and moved the d states' centre up by up to 0.4 eV and the anion's p down by up to 0.6 in the five where those were compared, while another choice of orbitals often changes a share by 10 to 60% of itself."}, "notes": ["Our DFT code projects the states on free atoms' orbitals, made orthogonal by Löwdin's method, and our own script averages over energy, so counts and shares are approximate.", "The values leave out spin–orbit coupling.", "The remaining notes are on the crystal's structure and ground state.", "In our tests on oxides, the gap in r²SCAN with a U missed measured ones by 0.5 eV on average, and was about as often too wide as too narrow.", "r²SCAN+U can choose the wrong magnetic order, or give one to a crystal that really has none."], "caution": "The crystal's structure or ground state is in some doubt; see the notes after the results.", "structure": {"cell": {"a": 5.181, "c": 9.875}, "sites": [["Gd", "2b", 0, 0, 0], ["Fe", "2c", "1/3", "2/3", 0.25], ["Te", "2d", "2/3", "1/3", 0.25], ["O", "12i", 0.0145, 0.371, 0.6408]], "relaxed_in": "r²SCAN+U (U = 2.5 eV on Fe)", "starting_structure": "a guess, made by putting other elements into another crystal's structure, and relaxing or resizing it with learned potentials"}, "values": {"filled_shells": null, "shares_of_the_band_edges_percent": null}, "ground_state": {"method": "r²SCAN+U", "program": "our DFT code", "energy_above_hull_meV_per_atom": 0, "magnetic_order": "antiferromagnetic", "kind_of_order_is_decided_in_this_method": false}, "notes_on_the_results": {"notes": ["A run for this analysis departs from the ground state's: the energy differs by over 25 meV per atom and a moment differs by 4.98 μB. So one of the two isn't converged, or they are in different states. For that reason its figures, which follow, don't count as the crystal's values. Filled states per atom, of the shells that this analysis covers, with their centre, and in brackets their mean energies around the 10% and the 90% mark: Gd 5d, 1.0 electrons at −3.04 eV (−5.76 to −1.01); Gd 4f, 7.1 electrons at −2.64 eV (−2.91 to −2.08); Fe 3d, 5.9 electrons at −2.46 eV (−4.62 to −0.29); Te 5s, 0.7 electrons at −9.13 eV (−9.27 to −8.28); Te 5p, 1.2 electrons at −5.33 eV (−5.73 to −3.50); O 2p, 4.9 electrons at −2.47 eV (−5.33 to −0.64). Energies are from the valence-band top, and states are counted down to −12 eV, or −17 for Te 5s. A shell may have gaps between its marks, and a little weight in a distant band can pull either one far out. The d shell of Gd is wide enough to take in part of its neighbours' states, so its count can be too high. The U lowers the filled states of the shell that it acts on and raises the empty ones, so these figures depend on its size.", "A run for this analysis departs from the ground state's: the energy differs by over 25 meV per atom and a moment differs by 4.98 μB. So one of the two isn't converged, or they are in different states. For that reason its figures, which follow, don't count as the crystal's values. States within 0.3 eV of the valence-band top: 58% O 2p, 38% Fe 3d, 1% Gd 5d and 1% Gd 4f. The highest filled state itself is 60% O 2p, 36% Fe 3d, 1% Gd 4f and 1% Gd 5d. States within 0.3 eV of the conduction-band bottom: 70% Fe 3d, 21% O 2p, 2% Gd 5d, 1% Te 5s, 1% Te 5p, 1% Gd 4f and 4% in other orbitals. The lowest empty state itself is 69% Fe 3d, 22% O 2p, 2% Gd 5d, 1% Te 5p and 5% in other orbitals. The analysis covers only Gd 5d, Gd 4f, Fe 3d, Te 5s, Te 5p and O 2p, so any other shell, such as the s of Gd and Fe, counts among the other orbitals, however large its part. The U lowers the filled states of the shell that it acts on and raises the empty ones, so these figures depend on its size.", "The remaining notes are on the crystal's structure and ground state.", "The magnetic order is undecided, since the lowest states are too close to rank with confidence."]}, "run_times": {"this_property": ["Our DFT code, r²SCAN+U single point with density of states (36 atoms, 45 k-points, 462-point k-mesh for the density of states, spin-polarised): 8.4 min on 16 vCPUs (AMD EPYC).", "Our DFT code, r²SCAN+U single point with density of states (36 atoms, 112 k-points, 462-point k-mesh for the density of states, spin-polarised): 22 min on 32 vCPUs (Intel Xeon).", "Our DFT code, r²SCAN+U single point with density of states, with its SCF unconverged (36 atoms, 112 k-points, 462-point k-mesh for the density of states, spin-polarised): 18 min on 16 vCPUs (Intel Xeon).", "Together these used 19 vCPU-hours."]}}